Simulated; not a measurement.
{"series": "In adatoms at steps of Hf", "what_changes": "the step", "about": "These values are gathered from the members' own records, and the series may have further members that aren't given here. A pair of members is compared in the methods that have both. The methods disagree on it if two put it in opposite orders, each by more than any stated margin, and it's otherwise too close to tell if one is within that margin. Signs are counted likewise. A percentage is null where the mean size is within the margin. Agreement between methods doesn't show that they're right.", "quantities": [{"quantity": "barrier for hopping along the step's foot, in eV", "methods_and_checks": ["Plane-wave PAW in the DFT code. Sites and paths were searched on a learned potential that was corrected to each member's first method, and were converged in every semilocal one, while any hybrid's values are single points. The steps lie only four to six rows apart, and wider terraces weren't tried. That, the slab's thinness and its k-mesh can each move a small value by a large part of itself. A barrier for hopping is the highest saddle on the lowest route that was found from the adatom's lowest site to a copy of it, less that site's energy. Against 5 measured barriers along steps, r²SCAN+rVV10's median error is 35% (0.27 eV), and against 10 measured Ehrlich–Schwoebel barriers it is 0.15 eV (120% of their mean size), with 0.68 eV the worst. PBEsol's are 39% and 136%, and RPBE's 30% and 98%. Always guessing the median measured value would err by 18% and 0.05 eV (44%), so both miss our marks. It was noticed afterwards that one measured descent probably counts from a trap at the step's brink. Counted so, r²SCAN+rVV10's median error falls to 0.10 eV (85%), which still misses. Real steps have kinks, at which descent can be easier."], "members": [{"member": "a B step (with a triangular microfacet) of Hf(0001)", "note": "Its own record lists a doubt.", "PBEsol": 0.291, "r²SCAN+rVV10": 0.4, "RPBE": 0.279}, {"member": "an A step (with a square microfacet) of Hf(0001)", "note": "Its own record lists a doubt.", "PBEsol": 0.378, "r²SCAN+rVV10": 0.411, "RPBE": 0.337}], "agreement": {"margin": 0.02, "all methods": {"on_each_member's_sign": {"agree": 2, "disagree": 0}, "on_each_pair's_order": {"agree": 0, "disagree": 0, "too_close_to_tell": 1}}, "r²SCAN+rVV10 against PBEsol": {"on_each_member's_sign": {"agree": 2, "disagree": 0}, "on_each_pair's_order": {"agree": 0, "disagree": 0, "too_close_to_tell": 1}, "mean_difference": 0.071, "mean_absolute_difference_as_percent_of_the_mean_size": 21.2, "mean_absolute_difference_in_changes_between_members_as_percent_of_their_mean_size": 87.4}, "RPBE against PBEsol": {"on_each_member's_sign": {"agree": 2, "disagree": 0}, "on_each_pair's_order": {"agree": 1, "disagree": 0}, "mean_difference": -0.0265, "mean_absolute_difference_as_percent_of_the_mean_size": 7.9, "mean_absolute_difference_in_changes_between_members_as_percent_of_their_mean_size": 33.3}}}, {"quantity": "Ehrlich–Schwoebel barrier, by a hop, in eV", "methods_and_checks": ["Plane-wave PAW in the DFT code. Sites and paths were searched on a learned potential that was corrected to each member's first method, and were converged in every semilocal one, while any hybrid's values are single points. The steps lie only four to six rows apart, and wider terraces weren't tried. That, the slab's thinness and its k-mesh can each move a small value by a large part of itself. An Ehrlich–Schwoebel barrier is the descent's saddle less that of the terrace's hop. Against 5 measured barriers along steps, r²SCAN+rVV10's median error is 35% (0.27 eV), and against 10 measured Ehrlich–Schwoebel barriers it is 0.15 eV (120% of their mean size), with 0.68 eV the worst. PBEsol's are 39% and 136%, and RPBE's 30% and 98%. Always guessing the median measured value would err by 18% and 0.05 eV (44%), so both miss our marks. It was noticed afterwards that one measured descent probably counts from a trap at the step's brink. Counted so, r²SCAN+rVV10's median error falls to 0.10 eV (85%), which still misses. Real steps have kinks, at which descent can be easier."], "members": [{"member": "a B step (with a triangular microfacet) of Hf(0001)", "note": "Its own record lists a doubt.", "PBEsol": 0.662, "r²SCAN+rVV10": 0.637, "RPBE": 0.558}, {"member": "an A step (with a square microfacet) of Hf(0001)", "note": "Its own record lists a doubt.", "PBEsol": 0.753, "r²SCAN+rVV10": 0.687, "RPBE": 0.64}], "agreement": {"margin": 0.02, "all methods": {"on_each_member's_sign": {"agree": 2, "disagree": 0}, "on_each_pair's_order": {"agree": 1, "disagree": 0}}, "r²SCAN+rVV10 against PBEsol": {"on_each_member's_sign": {"agree": 2, "disagree": 0}, "on_each_pair's_order": {"agree": 1, "disagree": 0}, "mean_difference": -0.0455, "mean_absolute_difference_as_percent_of_the_mean_size": 6.4, "mean_absolute_difference_in_changes_between_members_as_percent_of_their_mean_size": 45.1}, "RPBE against PBEsol": {"on_each_member's_sign": {"agree": 2, "disagree": 0}, "on_each_pair's_order": {"agree": 1, "disagree": 0}, "mean_difference": -0.108, "mean_absolute_difference_as_percent_of_the_mean_size": 15.3, "mean_absolute_difference_in_changes_between_members_as_percent_of_their_mean_size": 9.9}}}, {"quantity": "Ehrlich–Schwoebel barrier, by exchange, in eV", "methods_and_checks": ["Plane-wave PAW in the DFT code. Sites and paths were searched on a learned potential that was corrected to each member's first method, and were converged in every semilocal one, while any hybrid's values are single points. The steps lie only four to six rows apart, and wider terraces weren't tried. That, the slab's thinness and its k-mesh can each move a small value by a large part of itself. An Ehrlich–Schwoebel barrier is the descent's saddle less that of the terrace's hop. Against 5 measured barriers along steps, r²SCAN+rVV10's median error is 35% (0.27 eV), and against 10 measured Ehrlich–Schwoebel barriers it is 0.15 eV (120% of their mean size), with 0.68 eV the worst. PBEsol's are 39% and 136%, and RPBE's 30% and 98%. Always guessing the median measured value would err by 18% and 0.05 eV (44%), so both miss our marks. It was noticed afterwards that one measured descent probably counts from a trap at the step's brink. Counted so, r²SCAN+rVV10's median error falls to 0.10 eV (85%), which still misses. Real steps have kinks, at which descent can be easier."], "members": [{"member": "a B step (with a triangular microfacet) of Hf(0001)", "note": "Its own record lists a doubt.", "PBEsol": 0.172, "r²SCAN+rVV10": 0.178, "RPBE": 0.32}, {"member": "an A step (with a square microfacet) of Hf(0001)", "note": "Its own record lists a doubt.", "PBEsol": 0.439, "r²SCAN+rVV10": 0.461, "RPBE": 0.612}], "agreement": {"margin": 0.02, "all methods": {"on_each_member's_sign": {"agree": 2, "disagree": 0}, "on_each_pair's_order": {"agree": 1, "disagree": 0}}, "r²SCAN+rVV10 against PBEsol": {"on_each_member's_sign": {"agree": 2, "disagree": 0}, "on_each_pair's_order": {"agree": 1, "disagree": 0}, "mean_difference": 0.014, "mean_absolute_difference_as_percent_of_the_mean_size": 4.6, "mean_absolute_difference_in_changes_between_members_as_percent_of_their_mean_size": 6.0}, "RPBE against PBEsol": {"on_each_member's_sign": {"agree": 2, "disagree": 0}, "on_each_pair's_order": {"agree": 1, "disagree": 0}, "mean_difference": 0.161, "mean_absolute_difference_as_percent_of_the_mean_size": 52.5, "mean_absolute_difference_in_changes_between_members_as_percent_of_their_mean_size": 9.4}}}, {"quantity": "energy at the step's foot, from the terrace, in eV", "methods_and_checks": ["Plane-wave PAW in the DFT code. Sites and paths were searched on a learned potential that was corrected to each member's first method, and were converged in every semilocal one, while any hybrid's values are single points. The steps lie only four to six rows apart, and wider terraces weren't tried. That, the slab's thinness and its k-mesh can each move a small value by a large part of itself. It is negative where the step's foot binds the adatom more strongly than the terrace does. It wasn't checked against measurements."], "members": [{"member": "a B step (with a triangular microfacet) of Hf(0001)", "note": "Its own record lists a doubt.", "PBEsol": -0.567, "r²SCAN+rVV10": -0.657, "RPBE": -0.441}, {"member": "an A step (with a square microfacet) of Hf(0001)", "note": "Its own record lists a doubt.", "PBEsol": -0.585, "r²SCAN+rVV10": -0.611, "RPBE": -0.431}], "agreement": {"margin": 0.02, "all methods": {"on_each_member's_sign": {"agree": 2, "disagree": 0}, "on_each_pair's_order": {"agree": 0, "disagree": 0, "too_close_to_tell": 1}}, "r²SCAN+rVV10 against PBEsol": {"on_each_member's_sign": {"agree": 2, "disagree": 0}, "on_each_pair's_order": {"agree": 0, "disagree": 0, "too_close_to_tell": 1}, "mean_difference": -0.058, "mean_absolute_difference_as_percent_of_the_mean_size": 10.1, "mean_absolute_difference_in_changes_between_members_as_percent_of_their_mean_size": null}, "RPBE against PBEsol": {"on_each_member's_sign": {"agree": 2, "disagree": 0}, "on_each_pair's_order": {"agree": 0, "disagree": 0, "too_close_to_tell": 1}, "mean_difference": 0.14, "mean_absolute_difference_as_percent_of_the_mean_size": 24.3, "mean_absolute_difference_in_changes_between_members_as_percent_of_their_mean_size": null}}}, {"quantity": "adsorption energy at the step's foot, in eV", "methods_and_checks": ["Plane-wave PAW in the DFT code. Sites and paths were searched on a learned potential that was corrected to each member's first method, and were converged in every semilocal one, while any hybrid's values are single points. The steps lie only four to six rows apart, and wider terraces weren't tried. That, the slab's thinness and its k-mesh can each move a small value by a large part of itself. An adsorption energy is from the clean slab and the free atom, and is negative where the atom binds. Against 26 measured adsorption energies of metal atoms, nearly all on metals, r²SCAN+rVV10's median error is 26% (0.53 eV; always guessing the measured median gives 15%), and it binds too strongly in 21. That misses our mark of 10%."], "members": [{"member": "a B step (with a triangular microfacet) of Hf(0001)", "note": "Its own record lists a doubt.", "PBEsol": -3.766, "r²SCAN+rVV10": -3.91, "RPBE": -2.98}, {"member": "an A step (with a square microfacet) of Hf(0001)", "note": "Its own record lists a doubt.", "PBEsol": -3.743, "r²SCAN+rVV10": -3.868, "RPBE": -2.943}], "agreement": {"margin": 0.02, "all methods": {"on_each_member's_sign": {"agree": 2, "disagree": 0}, "on_each_pair's_order": {"agree": 1, "disagree": 0}}, "r²SCAN+rVV10 against PBEsol": {"on_each_member's_sign": {"agree": 2, "disagree": 0}, "on_each_pair's_order": {"agree": 1, "disagree": 0}, "mean_difference": -0.135, "mean_absolute_difference_as_percent_of_the_mean_size": 3.6, "mean_absolute_difference_in_changes_between_members_as_percent_of_their_mean_size": 82.6}, "RPBE against PBEsol": {"on_each_member's_sign": {"agree": 2, "disagree": 0}, "on_each_pair's_order": {"agree": 1, "disagree": 0}, "mean_difference": 0.793, "mean_absolute_difference_as_percent_of_the_mean_size": 21.1, "mean_absolute_difference_in_changes_between_members_as_percent_of_their_mean_size": 60.9}}}]}